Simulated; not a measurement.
{"formula": "Ca2LaAlO", "space_group": "P4/mmm", "property": "electric field gradients and quadrupole couplings", "method": {"name": "r²SCAN", "program": "dft", "known_error": "In our tests on 74 crystals, 83 quadrupole couplings of various elements lay typically 10% from the measured ones, and within 25% four times in five, though small ones can be far off."}, "notes": ["The gradients are for atoms at rest. Vzz is the tensor's principal value of largest size. A coupling is the size of eQVzz/h, for the isotope's tabulated quadrupole moment Q (Stone, IAEA, INDC(NDS)-0833, 2021)."], "caution": "Some of these results are doubtful; see the notes after them.", "structure": {"cell": {"a": 4.822, "c": 5.075}, "sites": [["Ca", "2e", 0, 0.5, 0.5], ["La", "1a", 0, 0, 0], ["Al", "1c", 0.5, 0.5, 0], ["O", "1b", 0, 0, 0.5]], "relaxed_in": "r²SCAN", "starting_structure": "a calculated one from the Alexandria database"}, "values": {"sites": {"Ca": {"Vzz_1e21_V_per_m2": -2.45, "asymmetry": 0.43, "isotope": "43Ca", "quadrupole_coupling_size_MHz": 2.42, "highest_NQR_line_MHz": 0.508}, "La": {"Vzz_1e21_V_per_m2": -3.77, "asymmetry": 0.0, "isotope": "139La", "quadrupole_coupling_size_MHz": 18.8, "highest_NQR_line_MHz": 4.02}, "Al": {"Vzz_1e21_V_per_m2": 0.45, "asymmetry": 0.0, "Vzz_axis": "along c", "isotope": "27Al", "quadrupole_coupling_size_MHz": 1.6, "highest_NQR_line_MHz": 0.48}, "O": {"Vzz_1e21_V_per_m2": -1.05, "asymmetry": 0.0, "isotope": "17O", "quadrupole_coupling_size_MHz": 0.648, "highest_NQR_line_MHz": 0.194}}}, "ground_state": {"method": "r²SCAN", "program": "dft", "energy_above_hull_meV_per_atom": 37, "magnetic_order": "none"}, "notes_on_the_results": {"notes": ["By Löwdin's projections, Al's p orbital along the axis of Vzz holds 0.96 electrons, and the two across it 0.89 each on average. These counts move charge from anions to cations, so they compare only between sites with like neighbours, and to about 0.03 electron. In our tests an imbalance of under 0.2 electron followed the gradient poorly.", "At Ca, La and O, a coarser mesh of k-points may change the gradient by up to a quarter, or by 0.04 × 10²¹ V/m² where it is small.", "The remaining notes are on the crystal's structure and ground state.", "The ground state's bands, in r²SCAN, touch or overlap only slightly, and that functional can close a real gap."]}, "run_times": {"this_property": ["r²SCAN single point with electric field gradients, 2 runs (5 atoms): 14 s (1,568 k-points) and 22 s (3,168 k-points) on 4 vCPUs (AMD EPYC).", "r²SCAN single point (5 atoms, 700 k-points): 12 s on 4 vCPUs (AMD EPYC).", "Together these used 3.2 vCPU-minutes."]}}